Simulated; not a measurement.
{"formula": "AgAlS2", "space_group": "P3m1", "property": "Seebeck coefficient against doping and temperature", "of": {"carriers": "electrons"}, "method": {"name": "Boltzmann equation at a constant relaxation time, on r²SCAN's bands with spin–orbit coupling", "program": "The DFT code and BoltzTraP2 26.3.1"}, "notes": ["BoltzTraP2 interpolated the bands from 503 k-points that symmetry leaves distinct, and misses further points near the edges by about 1 meV.", "Each mass is that of one parabolic band with as many electrons and the same conductivity or Seebeck coefficient.", "The values without an axis are for grains of all orientations side by side.", "While one sign of carrier conducts, the coefficient depends on how the relaxation time changes with energy, and not on its length. The second set of values has scattering in proportion to the density of states, which in doped crystals missed measurements by more, nearly always falling short, and sometimes had the wrong sign.", "The highest power factor is sought among the dopings of 10¹⁷ to 10²¹ per cm³ that give the coefficient the carriers' own sign, and leave the Fermi level within 0.5 eV of the gap.", "Doping only moves the Fermi level in the static crystal's bands, which is crude at 10²¹ per cm³. Phonon drag and polarons are left out, and whether the crystal can be so doped or so heated isn't calculated.", "The remaining notes are on the crystal's structure and ground state.", "The measured crystal that matches it was made under high pressure, and may be only metastable at normal pressure.", "A real form can lie above another if it is made at high pressure or temperature. DFT can also misrank two forms, as r²SCAN puts rutile above anatase, and hcp Co above bcc.", "r²SCAN puts Cu's and Ag's filled d levels too high, so such a compound's gap is typically 0.6 to 1.1 eV too narrow, and can close."], "caution": "Some of these results are doubtful; see the notes after them.", "structure": {"cell": {"a": 3.517, "c": 6.852}, "sites": [["Ag", "1a", 0, 0, 0], ["Al", "1b", "1/3", "2/3", 0.4652], ["S", "1a", 0, 0, 0.6462], ["S", "1c", "2/3", "1/3", 0.2614]], "relaxed_in": "r²SCAN", "starting_structure": "a measured one from the Crystallography Open Database"}, "values": {"net_doping_per_cm3": [1e+18, 1e+19, 1e+20, 1e+21], "seebeck_coefficient_microvolt_per_K": {"300 K": [-409, -253, -155, -47], "600 K": [-610, -416, -240, -87], "900 K": [-682, -484, -292, -119]}, "seebeck_coefficient_with_scattering_by_density_of_states_microvolt_per_K": {"300 K": [-270, -93, -7, -33], "600 K": [-426, -234, -87, -60], "900 K": [-527, -332, -161, -81]}, "seebeck_coefficient_by_axis_microvolt_per_K": {"a": {"300 K": [-441, -286, -171, -50], "600 K": [-633, -438, -255, -91], "900 K": [-695, -497, -303, -122]}, "c": {"300 K": [-369, -206, -116, -32], "600 K": [-554, -361, -196, -67], "900 K": [-636, -440, -253, -100]}}, "conductivity_over_relaxation_time_1e18_per_ohm_m_s": {"300 K": [0.1, 0.93, 7.5, 59], "600 K": [0.073, 0.72, 6.8, 57], "900 K": [0.064, 0.64, 6.2, 55]}, "conductivity_over_relaxation_time_by_axis_1e18_per_ohm_m_s": {"a": {"300 K": [0.084, 0.82, 7.9, 73], "600 K": [0.078, 0.78, 7.7, 72], "900 K": [0.074, 0.74, 7.4, 69]}, "c": {"300 K": [0.13, 1.2, 6.5, 30], "600 K": [0.064, 0.62, 5.0, 28], "900 K": [0.044, 0.44, 4.0, 27]}}, "fermi_level_above_the_conduction_band_bottom_eV": {"300 K": [-0.04, 0.03, 0.12, 0.28], "600 K": [-0.18, -0.06, 0.07, 0.28], "900 K": [-0.36, -0.18, 0.01, 0.26]}, "conductivity_mass_in_electron_masses": {"300 K": [0.28, 0.3, 0.38, 0.48], "600 K": [0.38, 0.39, 0.42, 0.49], "900 K": [0.44, 0.44, 0.45, 0.51]}, "seebeck_mass_in_electron_masses": {"300 K": [0.52, 0.7, 1.4, 1.6], "600 K": [1.2, 1.3, 1.5, 1.5], "900 K": [1.4, 1.4, 1.5, 1.5]}, "highest_power_factor_over_relaxation_time_1e10_W_per_m_K2_s": {"300 K": 21, "600 K": 52, "900 K": 83}, "doping_at_that_power_factor_per_cm3": {"300 K": 2e+20, "600 K": 4e+20, "900 K": 6e+20}, "seebeck_coefficient_at_that_power_factor_microvolt_per_K": {"300 K": -111, "600 K": -143, "900 K": -157}, "gap_of_these_bands_eV": 2.31}, "ground_state": {"method": "r²SCAN", "program": "dft", "energy_above_hull_meV_per_atom": 74, "magnetic_order": "none"}, "notes_on_the_results": {"notes": ["The bands have a gap of 2.31 eV, against a gap of 2.32 eV without spin–orbit coupling.", "Within 0.3 eV of their bottom, the conduction bands have minima at Γ (one valley) and at a point near k = (0, 0.49, 0.25) (6 valleys, 0.09 eV higher). Here k is in the reciprocal axes of the conventional cell. Valleys with a barrier of under 15 meV between them count as one.", "The remaining notes are on the crystal's structure and ground state.", "The crystal lies 74 meV per atom above another structure of this formula, a measured one (COD 1509153) in space group I-42d."], "on_the_method": {"known_error": "In our only tests with gaps over 1 eV in r²SCAN, on three oxides and TiCoSb, whose gaps reach 2.2 eV, it fell short of all 14 measured coefficients, typically by a third."}}, "run_times": {"this_property": ["r²SCAN+SOC single point with band energies, 2 runs (4 atoms, 196 k-points): 11 s (bands at 12 k-points) and 19 s (bands at 69 k-points) on 4 vCPUs (AMD EPYC).", "r²SCAN+SOC single point with band energies, 2 runs (4 atoms, 196 k-points): 10 s (bands at 244 k-points) and 13 s (bands at 214 k-points) on 16 vCPUs (AMD EPYC).", "BoltzTraP2, band interpolation and Boltzmann transport (4 atoms, 12 bands, 503 irreducible k-points): 46 s on 4 vCPUs (AMD EPYC).", "BoltzTraP2, band interpolation and search for valleys (4 atoms, 12 bands, 503 irreducible k-points): 41 s on 4 vCPUs (AMD EPYC).", "Together these used 14 vCPU-minutes."]}}